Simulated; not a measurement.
{"formula": "AgBi2CuO2S2", "space_group": "P-4m2", "property": "Raman spectrum", "method": {"name": "harmonic modes at Γ, from force constants, Born charges and Raman tensors by perturbation theory in r²SCAN, with Placzek's formula for a powder's areas at 532 nm and 300 K, off resonance", "program": "The DFT code, with our own scripts for the modes, their symmetries and their areas", "known_error": "In our tests on 40 insulators, half of 110 measured Raman lines were met within 1.4%, and nine in ten within 7%; none of those crystals had an imaginary mode at Γ."}, "notes": ["Strongest means of largest area. Widths aren't calculated, and a narrow line may stand taller.", "A mode whose frequency is imaginary or zero has no Raman strength.", "Only a few kinds of bond are examined in naming a mode's motion, so it may also stretch others.", "A negative frequency is an imaginary one.", "Copper's filled 3d levels lie too high in r²SCAN, which often makes the gap far too narrow, so the electrons' response may be several times too large.", "The vibrations are calculated without spin–orbit coupling, which can shift them with such heavy atoms.", "Stability away from Γ wasn't calculated.", "The remaining notes are on the crystal's structure and ground state.", "r²SCAN binds monovalent Cu in oxides too weakly against divalent Cu and the metal, by about 0.1 eV for each Cu atom in our test against measurement. So it makes Cu₂O unstable against CuO and Cu, though the real one is stable.", "The ground state's two gaps alone don't show whether spin–orbit coupling has inverted the bands.", "r²SCAN puts Cu's and Ag's filled d levels too high, so such a compound's gap is typically 0.6 to 1.1 eV too narrow, and can close.", "With spin–orbit coupling a gap in r²SCAN is usually too narrow, unless the bands are inverted, so it needn't be nearer the real one than the gap without."], "caution": "Some of these results are doubtful; see the notes after them.", "values": {"lines_allowed_by_symmetry": 14, "strongest_line_cm-1": null, "strongest_line_percent_of_area": null, "strongest_line_efficiency_1e-9_per_cm_per_sr": null, "total_efficiency_1e-9_per_cm_per_sr": null, "lines": [{"frequency_cm-1": -96, "symmetry": "E", "area_percent_of_strongest": null, "kinetic_energy_and_motion": "S 72%"}, {"frequency_cm-1": -34, "symmetry": "B2", "area_percent_of_strongest": null, "kinetic_energy_and_motion": "Cu 67%, Ag 22%"}, {"frequency_cm-1": 35, "symmetry": "E", "area_percent_of_strongest": null, "kinetic_energy_and_motion": "Bi 36%, Ag 30%, Cu 17%"}, {"frequency_cm-1": 63, "symmetry": "E", "area_percent_of_strongest": null, "kinetic_energy_and_motion": "Bi 99%"}, {"frequency_cm-1": 87, "symmetry": "B2", "area_percent_of_strongest": null, "kinetic_energy_and_motion": "Bi 34%, Ag 29%, Cu 23%"}, {"frequency_cm-1": 113, "symmetry": "E", "area_percent_of_strongest": null, "kinetic_energy_and_motion": "Cu 60%, Ag 32%"}, {"frequency_cm-1": 157, "symmetry": "A1", "area_percent_of_strongest": null, "kinetic_energy_and_motion": "Bi 98%"}, {"frequency_cm-1": 170, "symmetry": "B2", "area_percent_of_strongest": null, "kinetic_energy_and_motion": "S 61%, Ag 33%"}, {"frequency_cm-1": 201, "symmetry": "E", "area_percent_of_strongest": null, "kinetic_energy_and_motion": "S 80%"}, {"frequency_cm-1": 264, "symmetry": "A1", "area_percent_of_strongest": null, "kinetic_energy_and_motion": "S 98%"}, {"frequency_cm-1": 270, "symmetry": "E", "area_percent_of_strongest": null, "kinetic_energy_and_motion": "O 84%; stretches Bi–O"}, {"frequency_cm-1": 369, "symmetry": "B2", "area_percent_of_strongest": null, "kinetic_energy_and_motion": "O 100%; stretches Bi–O"}, {"frequency_cm-1": 433, "symmetry": "E", "area_percent_of_strongest": null, "kinetic_energy_and_motion": "O 99%; stretches Bi–O"}, {"frequency_cm-1": 443, "symmetry": "B2", "area_percent_of_strongest": null, "kinetic_energy_and_motion": "O 88%; stretches Bi–O"}], "optical_modes_by_where_symmetry_allows_them": {"Raman": "2A1", "Raman and infrared": "5B2 + 7E"}, "mean_electronic_permittivity": 10.1}, "structure": {"cell": {"a": 3.895, "c": 8.968}, "sites": [["Ag", "1a", 0, 0, 0], ["Bi", "2g", 0, 0.5, 0.3595], ["Cu", "1b", 0.5, 0.5, 0], ["O", "1c", 0.5, 0.5, 0.5], ["O", "1d", 0, 0, 0.5], ["S", "2g", 0, 0.5, 0.8153]], "relaxed_in": "r²SCAN", "starting_structure": "a calculated one from the Open Quantum Materials Database"}, "ground_state": {"method": "r²SCAN", "program": "dft", "energy_above_hull_meV_per_atom": 38, "magnetic_order": "none"}, "notes_on_the_results": {"notes": ["Its lines under 50 cm⁻¹ aren't counted among the strongest, in the shares or in the efficiencies. They lie close to the laser's own line, and their areas go nearly as the inverse square of an unsure frequency. As calculated, and in percent of the strongest line above 50 cm⁻¹, the area is 6 at 35 cm⁻¹.", "By the unsettled areas, the line of largest area above 50 cm⁻¹, at 63 cm⁻¹ and of symmetry E, has an efficiency of 8844 × 10⁻⁹ per cm and steradian, and 47% of the area of all the transverse lines above 50 cm⁻¹. Together, they have 18753 × 10⁻⁹ per cm and steradian.", "No strongest line or area counts as a value, since the structure is unstable as calculated.", "With a least direct gap of only 0.99 eV in r²SCAN, the Raman strengths are rough, and in our test a gap of 1.2 eV gave ZnO the wrong strongest line. They grow fast as a gap narrows, so any error in the gap shows in them, and a laser of 2.33 eV that is near the real gap, or above it, gives other strengths, by resonance.", "An imaginary frequency means that in r²SCAN the crystal would distort along that vibration. Moving the atoms along the vibration at 96i cm⁻¹ would lower the space group to Pm or C2, or further, depending on how its components are combined.", "Polar modes are given at their transverse frequencies, with only the Raman area that is scattered within about 15 cm⁻¹ of those. Their longitudinal and oblique waves scatter at other frequencies, up to 513 cm⁻¹, and are left out of the lines, the total and the shares."]}, "run_times": {"this_property": ["r²SCAN DFPT Γ-point phonons, permittivity and Born charges with their ground state (8 atoms, 192 k-points, further k-points of its own for the field's response): 60 s on 16 vCPUs (Intel Xeon).", "r²SCAN DFPT Raman tensors and χ⁽²⁾ with their ground state (8 atoms, 108 k-points, 605-point k-mesh for the density and further k-points of its own for the field's response): 2.8 min on 16 vCPUs (AMD EPYC).", "Together these used 61 vCPU-minutes."]}}